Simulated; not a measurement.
{"material": "amorphous SiO₂/largely crystalline HfO₂ with an oxide layer of 50% Ge and 50% Rb, at 3.6×10¹⁴ cations/cm²", "family": "thinner and thicker dipole layers between amorphous silica and largely crystalline hafnia", "design": {"dopant": "Rb", "codopant": "Ge", "share": 50, "cations": 4}, "added_cations_1e14_per_cm2": {"Ge": 1.81, "Rb": 1.81}, "method": "Learned potentials made this structure. NEP89 quenched the two films, and PET-MAD relaxed them, and then, with every mass set to 25 u, melted the middle of the stack at 5000 K, held it at 3200 K for 4.5 ps, cooled it to 1400 K in 9 ps and then to 100 K, and relaxed it. r²SCAN at 500 eV (PAW, Γ point, dipole correction) then relaxed it for up to 12 steps, towards 0.12 eV/Å. Atoms tagged 0 stayed where the potentials put them, and those tagged 2 moved as one body. The undoped stacks' and crystalline oxides' values were calculated beforehand in the DFT code, with the same PAW files. A threshold shift is the vacuum step of a blank, which is the same stack with a layer of HfO₂, less this stack's. The blank's layer has as many cations as this one. What HSE06 adds to the blank is taken from a blank with eight. No cell was tested for whether bonds still join the silica to the hafnia.", "check_against_measurements": "At this dose the method failed its check. With La, Al and Y, mean shifts from the blank were 0.165 V off, where predicting no shift gives 0.166, though the three came out in the measured order. From the stack with no layer, which wasn't the check's zero, they were 0.05 V off. The measured values were interpolated or scaled from other doses, and the other elements and quantities are unchecked at this one. No measured shift was compared for Ge. No measured shift was compared for Rb.", "limits": "There is no silicon channel, gate metal or fixed charge, and the layer was put at the interface by hand. The potentials have no explicit long-range electrostatics. PET-MAD's energies favour large dipoles more than r²SCAN's do, so it probably exaggerates differences between layers. The slab's free faces can set its gap. The melt's height is fixed by an assumed volume for each oxide, which the added thickness mostly repeats.", "note": "This is one small glass. Its step scatters from glass to glass by 0.6 to 1.2 V, depending on the layer, so only the mean of many is a prediction. A state's shares are as the DFT code divides it among the atoms, and another division would give other shares.", "zero_of_the_shifts": "The blank only adds HfO₂ to HfO₂, which should shift nothing, yet its vacuum step lies 0.21 ± 0.05 V from that of the stack with no layer, for an unknown cause. So the zero of these shifts is unsure by about that much, and those from the blank were mostly more negative than the measured ones.", "threshold_shift_of_all_cells_V": {"mean": -0.811, "standard_error": 0.086, "cells": 125, "mean_from_the_stack_with_no_layer": -0.596}, "r2SCAN": {"vacuum_step_hafnia_less_silica_eV": 0.258, "slab_gap_eV": 3.873, "highest_filled_state_shares": {"Si": 0.0, "O": 0.96, "Hf": 0.04, "Ge": 0.0, "Rb": 0.0}, "lowest_empty_state_shares": {"Si": 0.27, "O": 0.68, "Hf": 0.02, "Ge": 0.01, "Rb": 0.01}, "threshold_shift_V": -1.702, "largest_force_left_eV_per_angstrom": 0.058, "dopants": {"Ge": {"effective_coordination_number": 3.93, "oxygen_bond_angstrom": 1.744, "share_of_its_oxygens_on_Si": 0.38, "share_of_its_oxygens_on_Hf": 0.62}, "Rb": {"effective_coordination_number": 5.28, "oxygen_bond_angstrom": 2.906, "share_of_its_oxygens_on_Si": 0.75, "share_of_its_oxygens_on_Hf": 0.42}}, "Si_O_Si_bridges": 44, "oxygens_on_one_Si": 8, "O_O_bonds": 0}, "structure_from_the_learned_potentials": {"cell_angstrom": [10.5, 10.5, 28.0], "elements": "Si O O O O O O Si O Si O O Si O Si Si O O O O O O O Si O Si Si Si O Si O O Si O Si O O O Si Si O O O O O O Si Si O O O O O O Si Si O O O O O Si Si O O O O Si O Si O Si Hf O O Hf O O Hf Hf Hf O O Hf O O Hf O O O O O O Hf Hf O O Hf O O O O O O O O Hf O O Hf O O Hf Hf O O Hf O O O O O O Hf O Hf O O O Hf O O O Hf Hf Hf Hf O O O O O Hf Hf O Ge Rb O O Rb O O Ge", "tags": "111010101010111010011001010101100011111010010110000111001101001101000001211112221112221121212212111211121112221221221211222121111212212121212222111111111", "positions_angstrom": [[7.265, 4.254, 12.017], [2.518, 10.27, 11.364], [10.442, 5.617, 14.191], [4.388, 4.452, 6.169], [2.554, 7.546, 11.654], [7.135, 4.186, 6.102], [2.29, 2.418, 11.837], [8.097, 5.47, 6.478], [8.555, 4.407, 12.961], [2.338, 1.19, 5.913], [6.362, 1.511, 9.877], [5.652, 2.505, 7.546], [5.67, 7.437, 9.764], [7.112, 6.704, 9.838], [9.976, 5.178, 12.733], [0.326, 8.301, 8.538], [8.298, 8.537, 11.799], [5.387, 7.601, 8.147], [7.51, 8.94, 7.08], [7.087, 0.245, 11.978], [6.492, 8.856, 13.594], [2.685, 3.723, 7.881], [7.8, 0.941, 7.671], [1.545, 3.626, 11.011], [9.202, 10.196, 5.525], [6.161, 1.45, 11.474], [0.176, 9.542, 5.856], [3.315, 6.118, 11.374], [9.549, 5.746, 5.777], [3.191, 1.238, 11.177], [9.847, 6.434, 11.698], [5.148, 8.707, 5.885], [6.307, 1.23, 8.318], [0.181, 9.492, 7.47], [1.833, 8.849, 11.019], [6.659, 2.774, 12.221], [9.615, 8.106, 9.584], [4.5, 6.488, 10.352], [7.34, 5.246, 9.183], [5.132, 10.328, 6.141], [6.246, 5.415, 12.478], [1.743, 5.409, 5.941], [5.978, 4.854, 8.383], [2.433, 4.942, 10.672], [0.517, 6.892, 7.748], [3.374, 1.655, 9.612], [5.067, 7.372, 16.267], [0.481, 6.482, 6.174], [0.49, 7.967, 5.388], [2.345, 2.781, 5.456], [3.814, 0.568, 5.596], [5.832, 8.696, 10.817], [1.658, 8.642, 9.428], [0.293, 4.077, 11.866], [2.765, 4.144, 6.311], [6.256, 7.944, 6.816], [7.686, 4.299, 10.443], [4.999, 6.813, 14.753], [8.501, 5.274, 8.053], [4.629, 1.183, 11.87], [6.557, 0.323, 5.478], [7.849, 10.387, 6.409], [6.834, 9.127, 12.067], [0.363, 8.884, 11.732], [1.267, 0.123, 5.284], [1.083, 2.851, 9.635], [5.297, 0.058, 7.767], [2.272, 2.344, 8.627], [1.971, 1.234, 7.497], [5.749, 4.013, 6.992], [7.004, 6.656, 6.198], [9.62, 7.94, 11.201], [9.992, 2.205, 22.281], [5.883, 0.878, 15.031], [7.721, 3.957, 18.908], [1.161, 5.611, 18.421], [9.962, 1.304, 18.248], [3.594, 3.954, 22.708], [2.151, 7.452, 21.186], [4.742, 5.702, 22.274], [4.275, 5.822, 18.786], [6.063, 2.329, 17.337], [5.614, 6.11, 17.241], [9.99, 5.704, 22.289], [5.992, 5.703, 20.689], [6.034, 0.452, 22.655], [1.398, 2.067, 18.263], [1.765, 3.872, 19.153], [8.842, 7.455, 22.716], [3.672, 8.184, 16.495], [8.845, 0.461, 22.716], [0.935, 3.702, 16.692], [8.843, 3.953, 22.711], [4.74, 9.199, 22.279], [10.078, 10.326, 16.715], [0.741, 9.197, 20.704], [9.18, 10.069, 14.914], [8.043, 2.086, 18.057], [0.027, 2.952, 14.36], [0.785, 3.956, 22.654], [8.629, 2.761, 16.341], [2.08, 7.337, 19.11], [7.935, 5.464, 15.991], [3.269, 9.201, 20.892], [7.459, 7.486, 18.947], [2.987, 2.446, 14.682], [2.913, 9.037, 18.203], [8.521, 2.205, 20.892], [0.785, 0.454, 22.654], [7.407, 7.454, 21.182], [6.961, 0.622, 19.175], [3.593, 7.452, 22.706], [9.992, 9.203, 22.291], [7.735, 5.741, 17.899], [8.52, 9.206, 20.905], [3.266, 5.702, 20.891], [7.173, 9.918, 15.225], [0.748, 2.203, 20.698], [4.643, 3.936, 19.138], [2.188, 0.415, 19.047], [0.74, 5.707, 20.702], [3.272, 2.201, 20.897], [6.034, 3.959, 22.654], [4.849, 1.966, 18.837], [3.594, 0.45, 22.71], [6.303, 9.241, 18.53], [6.248, 8.505, 16.463], [4.608, 10.368, 18.273], [5.324, 3.98, 14.782], [7.408, 0.455, 21.188], [9.832, 5.585, 17.614], [8.519, 5.705, 20.901], [6.033, 7.449, 22.65], [9.609, 4.382, 15.717], [7.405, 3.955, 21.182], [4.739, 2.341, 15.699], [4.74, 2.202, 22.286], [4.644, 7.887, 18.873], [5.994, 2.209, 20.704], [2.858, 5.611, 17.436], [0.784, 7.454, 22.664], [5.994, 9.198, 20.697], [2.156, 3.952, 21.182], [2.157, 0.451, 21.183], [3.627, 5.533, 12.849], [5.096, 5.368, 13.815], [1.773, 7.637, 14.637], [1.122, 1.117, 16.286], [7.981, 10.218, 17.165], [9.804, 1.112, 12.545], [0.981, 9.052, 17.194], [3.406, 2.216, 17.388], [1.402, 2.58, 15.308]]}, "structure_after_r2SCAN": {"cell_angstrom": [10.5, 10.5, 28.0], "elements": "Si O O O O O O Si O Si O O Si O Si Si O O O O O O O Si O Si Si Si O Si O O Si O Si O O O Si Si O O O O O O Si Si O O O O O O Si Si O O O O O Si Si O O O O Si O Si O Si Hf O O Hf O O Hf Hf Hf O O Hf O O Hf O O O O O O Hf Hf O O Hf O O O O O O O O Hf O O Hf O O Hf Hf O O Hf O O O O O O Hf O Hf O O O Hf O O O Hf Hf Hf Hf O O O O O Hf Hf O Ge Rb O O Rb O O Ge", "tags": "111010101010111010011001010101100011111010010110000111001101001101000001211112221112221121212212111211121112221221221211222121111212212121212222111111111", "positions_angstrom": [[7.198, 4.187, 12.008], [2.423, 10.322, 11.353], [10.369, 5.564, 14.18], [4.388, 4.452, 6.169], [2.573, 7.583, 11.629], [7.135, 4.186, 6.102], [2.329, 2.499, 11.786], [8.097, 5.47, 6.478], [8.477, 4.422, 12.944], [2.338, 1.19, 5.913], [6.364, 1.473, 9.879], [5.652, 2.505, 7.546], [5.631, 7.386, 9.756], [7.083, 6.668, 9.851], [9.93, 5.128, 12.717], [0.326, 8.301, 8.538], [8.247, 8.434, 11.782], [5.387, 7.601, 8.147], [7.51, 8.94, 7.08], [7.047, 0.142, 11.967], [6.355, 8.707, 13.528], [2.685, 3.723, 7.881], [7.8, 0.941, 7.671], [1.485, 3.644, 10.97], [9.202, 10.196, 5.525], [6.148, 1.368, 11.477], [0.176, 9.542, 5.856], [3.232, 6.108, 11.307], [9.549, 5.746, 5.777], [3.168, 1.26, 11.165], [9.856, 6.378, 11.655], [5.148, 8.707, 5.885], [6.307, 1.23, 8.318], [0.181, 9.492, 7.47], [1.804, 8.866, 11.02], [6.69, 2.674, 12.222], [9.604, 8.099, 9.57], [4.445, 6.433, 10.296], [7.34, 5.222, 9.192], [5.132, 10.328, 6.141], [6.107, 5.281, 12.445], [1.743, 5.409, 5.941], [5.978, 4.854, 8.383], [2.268, 5.015, 10.572], [0.517, 6.892, 7.748], [3.381, 1.654, 9.594], [4.838, 7.25, 16.194], [0.481, 6.482, 6.174], [0.49, 7.967, 5.388], [2.345, 2.781, 5.456], [3.814, 0.568, 5.596], [5.779, 8.656, 10.776], [1.647, 8.661, 9.424], [0.214, 4.007, 11.838], [2.765, 4.144, 6.311], [6.256, 7.944, 6.816], [7.643, 4.249, 10.435], [4.781, 6.695, 14.674], [8.501, 5.274, 8.053], [4.606, 1.129, 11.847], [6.557, 0.323, 5.478], [7.849, 10.387, 6.409], [6.778, 9.026, 12.042], [0.326, 8.844, 11.72], [1.267, 0.123, 5.284], [1.056, 2.821, 9.606], [5.297, 0.058, 7.767], [2.272, 2.344, 8.627], [1.971, 1.234, 7.497], [5.749, 4.013, 6.992], [7.004, 6.656, 6.198], [9.593, 7.886, 11.186], [9.747, 2.091, 22.186], [5.648, 0.736, 14.95], [7.478, 3.859, 18.817], [0.912, 5.498, 18.326], [9.698, 1.189, 18.173], [3.349, 3.839, 22.613], [1.906, 7.338, 21.091], [4.497, 5.588, 22.179], [4.014, 5.718, 18.707], [5.801, 2.206, 17.269], [5.37, 5.984, 17.16], [9.745, 5.59, 22.195], [5.747, 5.589, 20.594], [5.789, 0.338, 22.56], [1.126, 1.957, 18.204], [1.507, 3.764, 19.063], [8.597, 7.341, 22.622], [3.447, 8.058, 16.422], [8.6, 0.347, 22.621], [0.682, 3.585, 16.64], [8.598, 3.838, 22.616], [4.496, 9.085, 22.185], [9.839, 10.196, 16.667], [0.496, 9.083, 20.61], [8.961, 9.98, 14.845], [7.786, 2.0, 17.988], [-0.182, 2.885, 14.282], [0.54, 3.841, 22.559], [8.392, 2.69, 16.278], [1.867, 7.206, 19.015], [7.697, 5.393, 15.876], [3.024, 9.087, 20.797], [7.23, 7.371, 18.842], [2.739, 2.258, 14.615], [2.699, 8.929, 18.138], [8.276, 2.091, 20.797], [0.54, 0.34, 22.559], [7.162, 7.34, 21.088], [6.744, 0.506, 19.079], [3.348, 7.338, 22.612], [9.748, 9.089, 22.196], [7.487, 5.639, 17.8], [8.275, 9.092, 20.81], [3.021, 5.588, 20.796], [6.961, 9.796, 15.172], [0.503, 2.089, 20.604], [4.396, 3.828, 19.051], [1.966, 0.316, 18.96], [0.495, 5.593, 20.608], [3.027, 2.087, 20.803], [5.79, 3.845, 22.56], [4.56, 1.867, 18.765], [3.349, 0.336, 22.616], [6.07, 9.131, 18.444], [6.018, 8.376, 16.375], [4.383, 10.25, 18.142], [5.076, 3.824, 14.689], [7.163, 0.341, 21.093], [9.581, 5.478, 17.509], [8.274, 5.591, 20.806], [5.788, 7.335, 22.555], [9.366, 4.304, 15.638], [7.16, 3.841, 21.088], [4.497, 2.192, 15.632], [4.496, 2.088, 22.192], [4.423, 7.773, 18.789], [5.75, 2.095, 20.609], [2.611, 5.483, 17.345], [0.539, 7.34, 22.569], [5.75, 9.084, 20.602], [1.911, 3.838, 21.087], [1.912, 0.337, 21.089], [3.5, 5.417, 12.736], [4.927, 5.244, 13.762], [1.563, 7.68, 14.568], [0.846, 1.004, 16.206], [7.74, 10.067, 17.086], [9.726, 0.997, 12.527], [0.772, 8.946, 17.12], [3.143, 2.099, 17.305], [1.165, 2.477, 15.265]]}, "run_times": ["melt and quench of 2 cells with the learned potential PET-MAD, 64 runs (153 atoms): 1,929 to 5,661 s each on 4 vCPUs (AMD EPYC, Intel Xeon).", "r²SCAN relaxation, 128 runs (153 atoms): 96 to 841 s each on 16 vCPUs (AMD EPYC, Intel Xeon).", "HSE06 single point, 4 runs (153 atoms): 446 to 728 s each on 16 vCPUs (AMD EPYC, Intel Xeon)."]}